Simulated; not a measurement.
{"fragment": "Mo(PF3)", "formula": "MoPF3", "face": "tetragonal MoSi₂(112)", "about": "Part of a network of reactions for the thermal atomic layer deposition of MoSi2 on itself. The slab was cut from the crystal at rev-vdW-DF2's lattice (a = 3.215, c = 7.867 Å), and is 8.3 Å thick, with its lowest 57% of atoms held and Si outermost. In rev-vdW-DF2 it had the lowest surface energy of 19 endings of 9 low-index faces that aren't polar, each in its smallest cell, at chemical potentials midway between those of the film's equilibria with its two neighbouring solids. In rev-vdW-DF2's tests of this slab with Cl, CO and an adatom, a finer k-mesh than the energies' moved an energy of adsorption by up to 0.02 eV (1.8%), a wider cell (where the site was the same) by 0.03 eV (2.3%), and more held layers by 0.09 eV (7.4%), where the percentages are of those energies' mean size. Its outer atoms shift off their symmetric places, in patterns that lie within 0.02 eV a cell of one another. The film is taken to be this form of the crystal, though it may grow in another, or be amorphous.", "method": "Plane-wave PAW DFT. rev-vdW-DF2 made the structures and vibrations, from starts that learned potentials proposed, and r²SCAN+rVV10, optB88-vdW and RPBE are single points on those structures. optB88-vdW is close kin to rev-vdW-DF2, so their agreement shows little, and RPBE has no dispersion, so it binds large fragments too weakly. A star marks what is adsorbed. Each fragment is alone in its cell on a clean face, where a film that grows is crowded and rough. Energies are electronic, with no zero-point energy unless they say so. The slab is Mo24Si60, with its lowest 48 atoms held, in a cell of 1.24 nm² by 25 Å, with a dipole correction. Its k-mesh is 2×2 shifted for structures and 3×3 for energies, which are extrapolated from a Gaussian smearing of 0.2 eV. Each energy had a search for lower electronic states. rev-vdW-DF2's also tested for a magnet, and the other methods have spin only where it found one. Free molecules and solids were relaxed in rev-vdW-DF2 too, in cells and meshes of their own, and each method has one cutoff for them and the slab. Atoms count as bonded within 1.22 times the sum of their covalent radii plus 0.1 Å, and hollows of different stacking aren't told apart. Wavenumbers are with the slab held still, so by the reduced mass the stretch of a bond to one of its atoms is too low, by up to about half where that atom is much the lighter.", "search": "The learned potential PET-MAD relaxed 112 starts, which were made by docking it at random sites. It then tried 96 changes to the lowest. Another learned potential relaxed 144 more starts. DFT relaxed 5 of the proposed structures.", "known_errors": ["Against 9 binding energies of H, O and small molecules on Ru, Rh and Ir, derived from measurements, the mean absolute error was 0.33 eV (29% of the mean size) in rev-vdW-DF2, 0.49 (43%) in r²SCAN+rVV10, 0.33 (29%) in optB88-vdW and 0.29 (25%) in RPBE. In rev-vdW-DF2, all of them were too strong. RPBE's error is mostly that of NH₃ and two alkanes, which it binds too weakly or not at all. In rev-vdW-DF2, 7 differences between them of over 0.2 eV (0.61 on average) were 25% off, and 100% had the right sign. So rev-vdW-DF2 missed our pass mark (0.2 eV and 25%, with differences under 50% off and 85% right in sign). Trends between faces are barely tested. No measured case had a halogen, a precursor or a large ligand, or was on Mo or a compound.", "In all 26 whole reactions that were checked against tabulated enthalpies (of metal halides, carbonyls and RuO₄), all four methods put the way from the gaseous precursor to the film too far uphill, by a mean 1.6 to 1.9 eV a molecule (47% to 57% of the mean size). Their spread doesn't show this error, and how it's shared among the steps is unknown.", "A random 75 early fragments were searched again, about three times as hard and from another seed. In rev-vdW-DF2 that found a state over 0.1 eV lower (3% of a mean formation energy) in 6 of them, by at most 0.8 eV. The larger ones among them had had about 50 to 65 starts on PET-MAD, where later ones have 112."], "first_starts_that_became_something_else_on_PET-MAD": {"Mo(PF2)* + F*": 32, "Mo(PF2)F*": 6, "Mo(PF)* + 2 F*": 3, "MoPF* + 2 F*": 2, "others": 2}, "formation_energy_eV": {"reaction": "Mo(solid) + 3 HF(g) + PH3(g) → Mo(PF3)* + 3 H2(g)", "rev-vdW-DF2": -2.31, "r²SCAN+rVV10": -2.64, "optB88-vdW": -2.44, "RPBE": -1.68, "range": "0.96 eV, 42% of their mean size (0.33 eV without RPBE)", "signs": "agree"}, "in_rev-vdW-DF2": {"bonded": "Mo to 2 Mo and 5 Si", "bonds_to_the_slab_Å": {"Mo1–Si(s)": [2.45, 2.46, 2.52, 2.57, 2.57], "Mo1–Mo(s)": [3.24, 3.27]}, "own_bonds_Å": {"Mo1–P3": 2.37, "F2–P3": 1.59, "P3–F4": 1.59, "P3–F5": 1.58}, "bader_charge_e": -0.03, "bader_charges_e": {"Mo1": 0.18, "F2": -0.8, "P3": 2.18, "F4": -0.8, "F5": -0.81}, "work_function_eV": {"clean": 4.58, "with_it": 4.83}, "d_band_centre_of_the_bonded_atoms_when_clean_eV": -0.28, "largest_move_of_a_slab_atom_Å": 0.32, "wavenumbers_cm-1": "19 25 40 114 152 157 179 233 258 341 346 475 792 794 806", "structure_Å": "Mo1 0.00 0.00 0.78; F2 -0.11 -1.70 3.78; P3 -1.00 -0.94 2.71; F4 -1.75 0.00 3.75; F5 -2.14 -2.04 2.58; Si(s) 0.07 0.11 -1.79; Mo(s) 2.50 -0.68 -1.16; Mo(s) -0.71 2.53 -1.16; Si(s) 1.65 1.62 -0.35; Si(s) -1.54 -1.52 -0.51; Si(s) 0.84 -2.21 0.11; Si(s) -2.20 0.85 0.10"}, "run_times": ["a search for a fragment's poses with the learned potential PET-MAD (89 atoms): 699 s on 16 vCPUs (Intel Xeon).", "relaxations with a learned potential, and not DFT (89 atoms): 31 s on one shared H100.", "rev-vdW-DF2 relaxation of a slab, 6 runs (84 to 89 atoms): 23 to 258 s each on 16 vCPUs (AMD EPYC).", "rev-vdW-DF2 single point on a slab, with a search for lower electronic states, 3 runs (84 to 89 atoms): 16 to 250 s each on 16 vCPUs (AMD EPYC).", "r²SCAN+rVV10 single point on a slab, with a search for lower electronic states, 2 runs (84 to 89 atoms): 92 to 196 s each on 16 vCPUs (AMD EPYC).", "optB88-vdW single point on a slab, with a search for lower electronic states, 2 runs (84 to 89 atoms): 29 to 47 s each on 16 vCPUs (AMD EPYC).", "RPBE single point on a slab, with a search for lower electronic states, 2 runs (84 to 89 atoms): 40 to 41 s each on 16 vCPUs (AMD EPYC).", "rev-vdW-DF2 force constants of an adsorbate by finite differences in the DFT code (89 atoms): 427 s on 16 vCPUs (AMD EPYC)."]}